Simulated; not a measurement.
{"formula": "US2Br2", "space_group": "C2/m", "property": "altermagnetism and spin splitting", "method": {"name": "r²SCAN+rVV10", "program": "dft", "known_error": "Its classing of a given order agreed with a second analysis for all 137 antiferromagnets in our tests, so it is as sure as the calculated order and structure."}, "notes": ["In the calculated order, spins are opposed in all of the U–U pairs at 3.70 Å and in none at 4.45 Å. The real crystal's pattern can be another.", "The values leave out spin–orbit coupling.", "The remaining notes are on the crystal's structure and ground state.", "A partly filled 5f shell has several states in r²SCAN, and a calculation can end in one that is up to 0.1 eV per atom above the lowest, with another gap and another ranking of the magnetic orders.", "The moments on uranium are the spins alone, without the orbital moment, which opposes the spin and is usually as large or larger. The real moments on uranium, and their order, may be quite different, or they may vanish.", "r²SCAN puts the filled 5f levels of uranium too high and the empty ones too low, so the real gap may be much wider than r²SCAN's, as it was by 1.5 to 2 eV in our tests of three dioxides.", "r²SCAN+rVV10 can choose the wrong magnetic order, or give one to a crystal that really has none."], "structure": {"cell": {"a": 7.089, "b": 12.799, "c": 7.033, "beta": 111.78}, "sites": [["U", "4g", 0, 0.1447, 0], ["S", "4i", 0.1325, 0, 0.3139], ["S", "4i", 0.311, 0, 0.1399], ["Br", "8j", 0.2366, 0.1985, 0.7483]], "relaxed_in": "r²SCAN+rVV10", "starting_structure": "a calculated one, made by putting other elements into a structure from the Materials Project or the Crystallography Open Database and relaxing it with the learned potential PET-OMat"}, "values": {"is_altermagnet": false, "largest_spin_moment_within_a_sphere_μB": 1.95}, "ground_state": {"method": "r²SCAN+rVV10", "program": "dft", "energy_above_hull_meV_per_atom": 0, "magnetic_order": "antiferromagnetic"}, "notes_on_the_results": {"notes": ["It isn't an altermagnet, since a translation takes one spin's atoms to the other's, which makes the two spins' bands the same at every k-point. None of the orders that were searched is one."]}}